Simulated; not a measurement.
{"formula": "BiSbCl6", "space_group": "P1", "property": "effective masses", "method": {"name": "r²SCAN+rVV10 without spin–orbit coupling or phonons, as the bare bands' conductivity masses, averaged over each edge's carriers at 300 K", "program": "The DFT code and BoltzTraP2 26.3.1", "known_error": "Without spin–orbit coupling, masses in compounds of Tl, Pb, Bi, Po or At can be far off, and in our tests on two lead chalcogenides were about four times the measured ones or more."}, "notes": ["A carrier's mass is the harmonic mean over directions.", "The distance to the next band is the least at one k-point, among the states within 0.1 eV of the edge.", "Spin–orbit coupling on its heavy atoms can change the masses markedly.", "Coordinates of k are in the reciprocal axes of the conventional cell.", "The remaining notes are on the crystal's structure and ground state.", "Without spin–orbit coupling, the gap in r²SCAN+rVV10 of a compound of Pb, Bi or Po can be far wider than the real one, as it is in PbTe and Bi₂Te₃.", "With spin–orbit coupling a gap in r²SCAN+rVV10 is usually too narrow, so it needn't be nearer the real one than the gap without."], "caution": "The crystal's structure or ground state is in some doubt; see the notes after the results.", "structure": {"cell": {"a": 5.525, "b": 5.758, "c": 8.477, "alpha": 108.88, "beta": 96.62, "gamma": 106.8}, "sites": [["Bi", "1a", 0, 0, 0], ["Sb", "1a", 0.9864, 1.0505, 0.506], ["Cl", "1a", 0.1258, 0.3788, 0.8963], ["Cl", "1a", 0.193, 0.3447, 0.3041], ["Cl", "1a", 0.5461, 1.0242, 0.9839], ["Cl", "1a", 0.411, 0.0333, 0.5504], ["Cl", "1a", 0.8416, 0.6981, 0.623], ["Cl", "1a", 0.8132, 0.7033, 0.2236]], "relaxed_in": "r²SCAN+rVV10", "starting_structure": "a calculated one from the Open Quantum Materials Database"}, "values": {"electron_mass_mₑ": 0.46, "electron_masses_by_direction_mₑ": {"at 4° from a": 0.17, "at 10° from [01−1]": 2.0, "at 25° from [111]": 7.2}, "electron_mass_within_layers_mₑ": 0.32, "electron_density_of_states_mass_mₑ": 1.8, "effective_density_of_conduction_states_at_300_K_per_cm3": 6.3e+19, "conduction_bottom_at": "near k = (0.48, −0.19, 0.15)", "distance_to_the_next_conduction_band_eV": 0.22, "hole_mass_mₑ": 1.7, "hole_masses_by_direction_mₑ": {"at 15° from a": 1.0, "at 14° from [01−1]": 1.6, "at 19° from the normal to the ac plane": 5.3}, "hole_mass_within_layers_mₑ": 1.3, "hole_density_of_states_mass_mₑ": 2.0, "effective_density_of_valence_states_at_300_K_per_cm3": 7e+19, "valence_top_at": "zone-boundary point k = (0.5, −0.5, 0.5)", "distance_to_the_next_valence_band_eV": 0.37}, "ground_state": {"method": "r²SCAN+rVV10", "program": "dft", "energy_above_hull_meV_per_atom": 47, "magnetic_order": "none"}, "notes_on_the_results": {"notes": ["The remaining notes are on the crystal's structure and ground state.", "The crystal's relaxation moved far from the starting structure."]}, "run_times": {"this_property": ["r²SCAN+rVV10 single point with band energies, 5 runs (8 atoms, 48 k-points): from 14 s (bands at 279 k-points) to 25 s (bands at 320 k-points) on 16 vCPUs (Intel Xeon), summing to 87 s.", "r²SCAN+rVV10 single point with band energies (8 atoms, 48 k-points, bands at 1 k-point): 11 s on 4 vCPUs (Intel Xeon).", "BoltzTraP2, band interpolation and Boltzmann transport (8 atoms, 4 bands, 621 irreducible k-points): 8 s on 4 vCPUs (Intel Xeon).", "Together these used 24 vCPU-minutes."]}}